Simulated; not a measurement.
{"material": "amorphous Nb₀.₉Al₀.₁O₂.₄ on GaN", "family": "amorphous insulators on GaN and silicon carbide", "design": {"channel": "GaN", "host": "Nb", "guest": "Al", "share": 0.1, "nitrogen": 0}, "what": "one periodic stack of amorphous Nb₀.₉Al₀.₁O₂.₄ and GaN(0001), with two interfaces", "formula": "Al3Ga120Nb27H18N120O81", "method": "Quenched from the melt with the learned potential PET-MAD, and partly relaxed in r²SCAN with the channel's inner planes held. The barriers use this stack's line-up, HSE06 edges for the channel, and dielectric-dependent PBE0 edges for the vibrating glass. The channel is two mirrored halves, whose backs are capped with hydrogen and face each other across a gap.", "check_against_measurements": {"summary": "Barriers for holes were compared with 18 photoemission values from three groups, mostly of simple oxides on GaN. A change of insulator within one group's values was 0.63 eV off, against 1.03 eV for predicting no change, but among the metal oxides alone it was hardly better than predicting no change. Barriers for electrons failed the same check (1.6 eV off, no better than no change), and oxynitrides, the interface's own dipole and the other properties are unchecked.", "properties": {"barrier for holes": {"bar": "missed, with an error in a change of 0.63 eV, where 0.5 was allowed and predicting no change gives 1.03", "least_change_taken_as_resolved": "0.65 eV"}}, "failed": {"barrier for electrons": "an error in a change of 1.63 eV, against a bar of 0.50 and 1.60 for predicting no change"}}, "known_limit": "Against 12 measured cases on GaN and SiC, ten of this method's conduction edges were within about 0.8 eV, as often high as low. MgO's was about 3 eV too low, and that of an oxide of Al and Ti 1.5 eV too high. So a change in the barrier for electrons between insulators was no better than predicting none.", "caveats": ["By our own rule, a cell is partly crystallised if its cations' strongest Bragg peak is over half a perfect crystal's. Glassy ones have 0.15 to 0.4 of it, and some lie between.", "The hybrid's gaps of these glasses can miss those of real films by about 2 eV either way. Silica's is 9.9 eV against a measured 8.9 (Afanas'ev and Stesmans, 2000), and MgO's barriers on GaN are 2.3 eV for holes and 0.1 for electrons, against a measured 1.2 and 2.8 (Supardan and colleagues, 2019)."], "quench_ps": 14.1, "partly_crystallised": false, "strongest_bragg_peak_of_the_cations": 0.255, "barriers_ev": {"electrons": 0.938, "holes": 1.262}, "r2scan_gap_at_one_k_point_ev": 2.151, "largest_force_left_ev_angstrom": 0.074, "structure_from_learned_potential": {"lattice_angstrom": [[9.567, 5.524, 0.0], [-9.567, 5.524, 0.0], [0.0, 0.0, 50.257]], "sites_fractional": [["Ga", 0.9973, 0.4985, 0.559], ["Ga", 0.1617, 0.8304, 0.5572], ["Ga", 0.9972, 0.0002, 0.5583], ["Ga", 0.1686, 0.3338, 0.558], ["Ga", 0.3269, 0.6628, 0.5581], ["Ga", 0.3331, 0.1671, 0.5578], ["Ga", 0.5005, 0.4998, 0.5591], ["Ga", 0.6625, 0.8329, 0.5578], ["Ga", 0.4952, 0.0004, 0.5576], ["Ga", 0.6659, 0.3351, 0.559], ["Ga", 0.8315, 0.6673, 0.5598], ["Ga", 0.8315, 0.1695, 0.5582], ["N", 0.162, 0.664, 0.545], ["N", 0.3271, 0.9977, 0.545], ["N", 0.1644, 0.1649, 0.5457], ["N", 0.3355, 0.5007, 0.5453], ["N", 0.4946, 0.8318, 0.5462], ["N", 0.5006, 0.3342, 0.5451], ["N", 0.6658, 0.6678, 0.5462], ["N", 0.8303, 0.0016, 0.5456], ["N", 0.6651, 0.1679, 0.5457], ["N", 0.8325, 0.5012, 0.546], ["N", 0.9949, 0.8336, 0.5457], ["N", 0.0002, 0.3327, 0.5459], ["Ga", 0.1658, 0.6659, 0.5065], ["Ga", 0.3322, 0.9997, 0.5064], ["Ga", 0.1664, 0.1663, 0.5068], ["Ga", 0.3342, 0.5002, 0.5067], ["Ga", 0.4991, 0.8329, 0.5069], ["Ga", 0.5006, 0.3338, 0.5067], ["Ga", 0.6668, 0.6664, 0.5071], ["Ga", 0.8332, 0.0005, 0.5068], ["Ga", 0.6668, 0.1674, 0.5068], ["Ga", 0.8333, 0.5003, 0.5071], ["Ga", 0.9988, 0.8331, 0.5068], ["Ga", 0.0002, 0.3335, 0.5069], ["N", 0.0, 0.5, 0.4939], ["N", 0.1667, 0.8333, 0.4939], ["N", 0.0, 0.0, 0.4939], ["N", 0.1667, 0.3333, 0.4939], ["N", 0.3333, 0.6667, 0.4939], ["N", 0.3333, 0.1667, 0.4939], ["N", 0.5, 0.5, 0.4939], ["N", 0.6667, 0.8333, 0.4939], ["N", 0.5, 0.0, 0.4939], ["N", 0.6667, 0.3333, 0.4939], ["N", 0.8333, 0.6667, 0.4939], ["N", 0.8333, 0.1667, 0.4939], ["Ga", 0.0, 0.5, 0.4549], ["Ga", 0.1667, 0.8333, 0.4549], ["Ga", 0.0, 0.0, 0.4549], ["Ga", 0.1667, 0.3333, 0.4549], ["Ga", 0.3333, 0.6667, 0.4549], ["Ga", 0.3333, 0.1667, 0.4549], ["Ga", 0.5, 0.5, 0.4549], ["Ga", 0.6667, 0.8333, 0.4549], ["Ga", 0.5, 0.0, 0.4549], ["Ga", 0.6667, 0.3333, 0.4549], ["Ga", 0.8333, 0.6667, 0.4549], ["Ga", 0.8333, 0.1667, 0.4549], ["N", 0.1667, 0.6667, 0.4422], ["N", 0.3333, 1.0, 0.4422], ["N", 0.1667, 0.1667, 0.4422], ["N", 0.3333, 0.5, 0.4422], ["N", 0.5, 0.8333, 0.4422], ["N", 0.5, 0.3333, 0.4422], ["N", 0.6667, 0.6667, 0.4422], ["N", 0.8333, 1.0, 0.4422], ["N", 0.6667, 0.1667, 0.4422], ["N", 0.8333, 0.5, 0.4422], ["N", 0.0, 0.8333, 0.4422], ["N", 1.0, 0.3333, 0.4422], ["Ga", 0.1667, 0.6667, 0.4032], ["Ga", 0.3333, 1.0, 0.4032], ["Ga", 0.1667, 0.1667, 0.4032], ["Ga", 0.3333, 0.5, 0.4032], ["Ga", 0.5, 0.8333, 0.4032], ["Ga", 0.5, 0.3333, 0.4032], ["Ga", 0.6667, 0.6667, 0.4032], ["Ga", 0.8333, 1.0, 0.4032], ["Ga", 0.6667, 0.1667, 0.4032], ["Ga", 0.8333, 0.5, 0.4032], ["Ga", 0.0, 0.8333, 0.4032], ["Ga", 1.0, 0.3333, 0.4032], ["N", 0.0, 0.5, 0.3905], ["N", 0.1667, 0.8333, 0.3905], ["N", 0.0, 0.0, 0.3905], ["N", 0.1667, 0.3333, 0.3905], ["N", 0.3333, 0.6667, 0.3905], ["N", 0.3333, 0.1667, 0.3905], ["N", 0.5, 0.5, 0.3905], ["N", 0.6667, 0.8333, 0.3905], ["N", 0.5, 0.0, 0.3905], ["N", 0.6667, 0.3333, 0.3905], ["N", 0.8333, 0.6667, 0.3905], ["N", 0.8333, 0.1667, 0.3905], ["Ga", 0.0, 0.5, 0.3516], ["Ga", 0.1667, 0.8333, 0.3516], ["Ga", 0.0, 0.0, 0.3516], ["Ga", 0.1667, 0.3333, 0.3516], ["Ga", 0.3333, 0.6667, 0.3516], ["Ga", 0.3333, 0.1667, 0.3516], ["Ga", 0.5, 0.5, 0.3516], ["Ga", 0.6667, 0.8333, 0.3516], ["Ga", 0.5, 0.0, 0.3516], ["Ga", 0.6667, 0.3333, 0.3516], ["Ga", 0.8333, 0.6667, 0.3516], ["Ga", 0.8333, 0.1667, 0.3516], ["N", 0.1667, 0.6667, 0.3388], ["N", 0.3333, 1.0, 0.3388], ["N", 0.1667, 0.1667, 0.3388], ["N", 0.3333, 0.5, 0.3388], ["N", 0.5, 0.8333, 0.3388], ["N", 0.5, 0.3333, 0.3388], ["N", 0.6667, 0.6667, 0.3388], ["N", 0.8333, 1.0, 0.3388], ["N", 0.6667, 0.1667, 0.3388], ["N", 0.8333, 0.5, 0.3388], ["N", 0.0, 0.8333, 0.3388], ["N", 1.0, 0.3333, 0.3388], ["H", 0.3333, 1.0, 0.3185], ["H", 0.1667, 0.1667, 0.3185], ["H", 0.3333, 0.5, 0.3185], ["H", 0.5, 0.8333, 0.3185], ["H", 0.6667, 0.6667, 0.3185], ["H", 0.6667, 0.1667, 0.3185], ["H", 0.8333, 0.5, 0.3185], ["H", 0.0, 0.8333, 0.3185], ["H", 1.0, 0.3333, 0.3185], ["Ga", 0.0047, 0.4992, 0.9995], ["Ga", 0.1702, 0.8341, 0.9977], ["Ga", 0.0043, 0.998, 0.0012], ["Ga", 0.1653, 0.3311, 0.0005], ["Ga", 0.3412, 0.6686, 0.9982], ["Ga", 0.3345, 0.171, 0.0008], ["Ga", 0.5049, 0.5038, 0.0014], ["Ga", 0.6723, 0.8362, 0.0026], ["Ga", 0.4986, 0.9991, 0.9996], ["Ga", 0.6688, 0.3365, 0.0004], ["Ga", 0.8352, 0.6676, 0.0002], ["Ga", 0.8334, 0.168, 0.0015], ["N", 0.173, 0.6689, 0.0108], ["N", 0.3313, 0.0016, 0.012], ["N", 0.1676, 0.1671, 0.0135], ["N", 0.3332, 0.4992, 0.012], ["N", 0.5035, 0.8351, 0.0131], ["N", 0.5015, 0.3353, 0.0136], ["N", 0.6717, 0.6685, 0.0141], ["N", 0.8396, 0.0034, 0.013], ["N", 0.6643, 0.1667, 0.0125], ["N", 0.8387, 0.5019, 0.0121], ["N", 0.0042, 0.8315, 0.0129], ["N", 0.0015, 0.3338, 0.0137], ["Ga", 0.1679, 0.6674, 0.0507], ["Ga", 0.3324, 0.9998, 0.0512], ["Ga", 0.167, 0.167, 0.052], ["Ga", 0.3331, 0.5002, 0.0513], ["Ga", 0.4998, 0.8334, 0.0517], ["Ga", 0.5001, 0.3334, 0.052], ["Ga", 0.6677, 0.6666, 0.0523], ["Ga", 0.8347, 0.0008, 0.052], ["Ga", 0.6657, 0.1664, 0.0515], ["Ga", 0.8344, 0.5004, 0.0513], ["Ga", 0.0011, 0.8328, 0.0515], ["Ga", 0.0006, 0.3338, 0.052], ["N", 0.0, 0.5, 0.0644], ["N", 0.1667, 0.8333, 0.0644], ["N", 0.0, 0.0, 0.0644], ["N", 0.1667, 0.3333, 0.0644], ["N", 0.3333, 0.6667, 0.0644], ["N", 0.3333, 0.1667, 0.0644], ["N", 0.5, 0.5, 0.0644], ["N", 0.6667, 0.8333, 0.0644], ["N", 0.5, 0.0, 0.0644], ["N", 0.6667, 0.3333, 0.0644], ["N", 0.8333, 0.6667, 0.0644], ["N", 0.8333, 0.1667, 0.0644], ["Ga", 0.0, 0.5, 0.1034], ["Ga", 0.1667, 0.8333, 0.1034], ["Ga", 0.0, 0.0, 0.1034], ["Ga", 0.1667, 0.3333, 0.1034], ["Ga", 0.3333, 0.6667, 0.1034], ["Ga", 0.3333, 0.1667, 0.1034], ["Ga", 0.5, 0.5, 0.1034], ["Ga", 0.6667, 0.8333, 0.1034], ["Ga", 0.5, 0.0, 0.1034], ["Ga", 0.6667, 0.3333, 0.1034], ["Ga", 0.8333, 0.6667, 0.1034], ["Ga", 0.8333, 0.1667, 0.1034], ["N", 0.1667, 0.6667, 0.1161], ["N", 0.3333, 1.0, 0.1161], ["N", 0.1667, 0.1667, 0.1161], ["N", 0.3333, 0.5, 0.1161], ["N", 0.5, 0.8333, 0.1161], ["N", 0.5, 0.3333, 0.1161], ["N", 0.6667, 0.6667, 0.1161], ["N", 0.8333, 1.0, 0.1161], ["N", 0.6667, 0.1667, 0.1161], ["N", 0.8333, 0.5, 0.1161], ["N", 0.0, 0.8333, 0.1161], ["N", 1.0, 0.3333, 0.1161], ["Ga", 0.1667, 0.6667, 0.155], ["Ga", 0.3333, 1.0, 0.155], ["Ga", 0.1667, 0.1667, 0.155], ["Ga", 0.3333, 0.5, 0.155], ["Ga", 0.5, 0.8333, 0.155], ["Ga", 0.5, 0.3333, 0.155], ["Ga", 0.6667, 0.6667, 0.155], ["Ga", 0.8333, 1.0, 0.155], ["Ga", 0.6667, 0.1667, 0.155], ["Ga", 0.8333, 0.5, 0.155], ["Ga", 0.0, 0.8333, 0.155], ["Ga", 1.0, 0.3333, 0.155], ["N", 0.0, 0.5, 0.1678], ["N", 0.1667, 0.8333, 0.1678], ["N", 0.0, 0.0, 0.1678], ["N", 0.1667, 0.3333, 0.1678], ["N", 0.3333, 0.6667, 0.1678], ["N", 0.3333, 0.1667, 0.1678], ["N", 0.5, 0.5, 0.1678], ["N", 0.6667, 0.8333, 0.1678], ["N", 0.5, 0.0, 0.1678], ["N", 0.6667, 0.3333, 0.1678], ["N", 0.8333, 0.6667, 0.1678], ["N", 0.8333, 0.1667, 0.1678], ["Ga", 0.0, 0.5, 0.2067], ["Ga", 0.1667, 0.8333, 0.2067], ["Ga", 0.0, 0.0, 0.2067], ["Ga", 0.1667, 0.3333, 0.2067], ["Ga", 0.3333, 0.6667, 0.2067], ["Ga", 0.3333, 0.1667, 0.2067], ["Ga", 0.5, 0.5, 0.2067], ["Ga", 0.6667, 0.8333, 0.2067], ["Ga", 0.5, 0.0, 0.2067], ["Ga", 0.6667, 0.3333, 0.2067], ["Ga", 0.8333, 0.6667, 0.2067], ["Ga", 0.8333, 0.1667, 0.2067], ["N", 0.1667, 0.6667, 0.2194], ["N", 0.3333, 1.0, 0.2194], ["N", 0.1667, 0.1667, 0.2194], ["N", 0.3333, 0.5, 0.2194], ["N", 0.5, 0.8333, 0.2194], ["N", 0.5, 0.3333, 0.2194], ["N", 0.6667, 0.6667, 0.2194], ["N", 0.8333, 1.0, 0.2194], ["N", 0.6667, 0.1667, 0.2194], ["N", 0.8333, 0.5, 0.2194], ["N", 0.0, 0.8333, 0.2194], ["N", 1.0, 0.3333, 0.2194], ["H", 0.3333, 1.0, 0.2397], ["H", 0.1667, 0.1667, 0.2397], ["H", 0.3333, 0.5, 0.2397], ["H", 0.5, 0.8333, 0.2397], ["H", 0.6667, 0.6667, 0.2397], ["H", 0.6667, 0.1667, 0.2397], ["H", 0.8333, 0.5, 0.2397], ["H", 0.0, 0.8333, 0.2397], ["H", 1.0, 0.3333, 0.2397], ["O", 0.9649, 0.6492, 0.9154], ["O", 0.529, 0.1579, 0.8609], ["Nb", 0.1938, 0.0477, 0.6634], ["Nb", 0.3377, 0.3467, 0.6189], ["O", 0.2618, 0.1297, 0.7339], ["Nb", 0.0001, 0.7865, 0.9394], ["O", 0.0532, 0.1124, 0.8615], ["O", 0.2741, 0.3769, 0.7709], ["O", 0.78, 0.4102, 0.8583], ["O", 0.694, 0.4809, 0.9028], ["O", 0.1982, 0.3479, 0.5943], ["Nb", 0.452, 0.2628, 0.7175], ["O", 0.651, 0.3626, 0.9648], ["O", 0.7919, 0.3319, 0.6679], ["O", 0.6704, 0.3435, 0.5962], ["O", 0.4341, 0.4291, 0.9205], ["O", 0.9866, 0.4722, 0.5957], ["O", 0.2818, 0.6291, 0.5936], ["O", 0.8311, 0.1851, 0.9652], ["Nb", 0.0146, 0.7672, 0.7141], ["O", 0.6709, 0.8563, 0.5948], ["O", 0.5574, 0.331, 0.8123], ["O", 0.8579, 0.6961, 0.9635], ["O", 0.0319, 0.841, 0.6426], ["O", 0.1274, 0.3957, 0.9151], ["Nb", 0.8244, 0.3339, 0.6266], ["O", 0.5044, 0.2193, 0.9193], ["Nb", 0.4441, 0.3842, 0.7876], ["Nb", 0.5594, 0.7003, 0.9444], ["Nb", 0.5311, 0.5296, 0.8887], ["O", 0.0424, 0.5391, 0.878], ["O", 0.0438, 0.4214, 0.7617], ["O", 0.6195, 0.5397, 0.855], ["Nb", 0.7957, 0.2692, 0.7008], ["O", 0.8026, 0.9704, 0.6477], ["O", 0.3008, 0.4764, 0.6378], ["O", 0.1462, 0.8946, 0.692], ["Nb", 0.1176, 0.1422, 0.9408], ["Nb", 0.1983, 0.531, 0.8902], ["O", 0.9667, 0.1389, 0.9265], ["O", 0.6916, 0.8296, 0.966], ["O", 0.8464, 0.3358, 0.9156], ["Nb", 0.1403, 0.2619, 0.8371], ["O", 0.1241, 0.6359, 0.6367], ["Nb", 0.1631, 0.5082, 0.6194], ["Nb", 0.8207, 0.0012, 0.6114], ["O", 0.4418, 0.3174, 0.8745], ["O", 0.2522, 0.6803, 0.9141], ["Nb", 0.9606, 0.3126, 0.942], ["O", 0.844, 0.646, 0.6941], ["Nb", 0.8459, 0.9681, 0.6874], ["O", 0.1742, 0.4128, 0.8566], ["O", 0.9704, 0.0003, 0.5954], ["O", 0.8311, 0.5072, 0.6326], ["Nb", 0.0839, 0.2847, 0.772], ["Nb", 0.0024, 0.7014, 0.6204], ["Nb", 0.6704, 0.6048, 0.6806], ["O", 0.3353, 0.0313, 0.6417], ["Nb", 0.3967, 0.1199, 0.8867], ["O", 0.3529, 0.1917, 0.594], ["Nb", 0.5951, 0.3569, 0.848], ["O", 0.1287, 0.2908, 0.9639], ["O", 0.2253, 0.0079, 0.8706], ["O", 0.4544, 0.9668, 0.9645], ["O", 0.4926, 0.3358, 0.7534], ["O", 0.6816, 0.775, 0.6881], ["O", 0.664, 0.5968, 0.6449], ["O", 0.4737, 0.0232, 0.5929], ["O", 0.5343, 0.8417, 0.924], ["O", 0.5341, 0.444, 0.6992], ["O", 0.3059, 0.3033, 0.8207], ["Al", 0.1007, 0.0353, 0.8865], ["O", 0.0102, 0.1659, 0.742], ["O", 0.1617, 0.8158, 0.9592], ["O", 0.3354, 0.2135, 0.9639], ["O", 0.5433, 0.5597, 0.7907], ["O", 0.6473, 0.1697, 0.633], ["O", 0.7791, 0.0794, 0.7002], ["O", 0.5643, 0.1945, 0.711], ["O", 0.0104, 0.922, 0.9139], ["O", 0.644, 0.6846, 0.9129], ["O", 0.9903, 0.3396, 0.6357], ["O", 0.8243, 0.164, 0.5964], ["O", 0.0667, 0.6383, 0.7227], ["O", 0.0979, 0.0891, 0.7808], ["Nb", 0.4999, 0.3365, 0.9439], ["Nb", 0.3801, 0.8474, 0.9348], ["O", 0.0453, 0.989, 0.9649], ["O", 0.8221, 0.6495, 0.5968], ["O", 0.8066, 0.3856, 0.7294], ["O", 0.3996, 0.5835, 0.882], ["O", 0.227, 0.1597, 0.9103], ["Nb", 0.0823, 0.0355, 0.7466], ["Al", 0.6649, 0.4965, 0.6147], ["Al", 0.9905, 0.4642, 0.7323], ["O", 0.0316, 0.0603, 0.6754], ["O", 0.014, 0.4689, 0.9633], ["O", 0.2117, 0.187, 0.6377], ["O", 0.0475, 0.8448, 0.7488], ["O", 0.3848, 0.6839, 0.9618], ["Nb", 0.4763, 0.1467, 0.618], ["O", 0.9203, 0.9117, 0.7168], ["O", 0.5013, 0.3349, 0.633], ["O", 0.3254, 0.177, 0.6856], ["Nb", 0.8537, 0.476, 0.8938], ["O", 0.0229, 0.2543, 0.8089], ["O", 0.9873, 0.3577, 0.7055], ["O", 0.5141, 0.4912, 0.5958], ["O", 0.5285, 0.5316, 0.965], ["O", 0.12, 0.7982, 0.5929], ["O", 0.3694, 0.9636, 0.9092]]}, "structure_after_r2scan": {"lattice_angstrom": [[9.567, 5.524, 0.0], [-9.567, 5.524, 0.0], [0.0, 0.0, 50.257]], "sites_fractional": [["Ga", 0.9984, 0.4982, 0.5589], ["Ga", 0.1623, 0.8298, 0.5572], ["Ga", 0.998, 0.0001, 0.5582], ["Ga", 0.1695, 0.3336, 0.5579], ["Ga", 0.3277, 0.6626, 0.5581], ["Ga", 0.3341, 0.1669, 0.5577], ["Ga", 0.5014, 0.4994, 0.5591], ["Ga", 0.6637, 0.8328, 0.5579], ["Ga", 0.4962, 0.0003, 0.5573], ["Ga", 0.6669, 0.3346, 0.5589], ["Ga", 0.8326, 0.6665, 0.5599], ["Ga", 0.8323, 0.169, 0.5581], ["N", 0.163, 0.6638, 0.5449], ["N", 0.3277, 0.9975, 0.545], ["N", 0.1655, 0.1649, 0.5457], ["N", 0.3363, 0.5005, 0.5454], ["N", 0.4957, 0.8316, 0.5462], ["N", 0.5015, 0.3339, 0.5451], ["N", 0.6668, 0.6676, 0.5463], ["N", 0.8311, 0.0013, 0.5454], ["N", 0.6661, 0.1677, 0.5456], ["N", 0.8336, 0.5008, 0.5459], ["N", 0.9956, 0.8332, 0.5457], ["N", 0.0012, 0.3324, 0.5459], ["Ga", 0.1659, 0.6659, 0.5065], ["Ga", 0.3322, 0.9998, 0.5064], ["Ga", 0.1665, 0.1664, 0.5068], ["Ga", 0.3344, 0.5002, 0.5068], ["Ga", 0.4992, 0.8328, 0.5069], ["Ga", 0.5007, 0.3338, 0.5068], ["Ga", 0.6669, 0.6664, 0.5072], ["Ga", 0.8332, 0.0005, 0.5067], ["Ga", 0.667, 0.1675, 0.5068], ["Ga", 0.8335, 0.5003, 0.5072], ["Ga", 0.9987, 0.833, 0.5069], ["Ga", 0.0004, 0.3335, 0.5069], ["N", 0.0, 0.5, 0.4939], ["N", 0.1667, 0.8333, 0.4939], ["N", 0.0, 0.0, 0.4939], ["N", 0.1667, 0.3333, 0.4939], ["N", 0.3333, 0.6667, 0.4939], ["N", 0.3333, 0.1667, 0.4939], ["N", 0.5, 0.5, 0.4939], ["N", 0.6667, 0.8333, 0.4939], ["N", 0.5, 0.0, 0.4939], ["N", 0.6667, 0.3333, 0.4939], ["N", 0.8333, 0.6667, 0.4939], ["N", 0.8333, 0.1667, 0.4939], ["Ga", 0.0, 0.5, 0.4549], ["Ga", 0.1667, 0.8333, 0.4549], ["Ga", 0.0, 0.0, 0.4549], ["Ga", 0.1667, 0.3333, 0.4549], ["Ga", 0.3333, 0.6667, 0.4549], ["Ga", 0.3333, 0.1667, 0.4549], ["Ga", 0.5, 0.5, 0.4549], ["Ga", 0.6667, 0.8333, 0.4549], ["Ga", 0.5, 0.0, 0.4549], ["Ga", 0.6667, 0.3333, 0.4549], ["Ga", 0.8333, 0.6667, 0.4549], ["Ga", 0.8333, 0.1667, 0.4549], ["N", 0.1667, 0.6667, 0.4422], ["N", 0.3333, 1.0, 0.4422], ["N", 0.1667, 0.1667, 0.4422], ["N", 0.3333, 0.5, 0.4422], ["N", 0.5, 0.8333, 0.4422], ["N", 0.5, 0.3333, 0.4422], ["N", 0.6667, 0.6667, 0.4422], ["N", 0.8333, 1.0, 0.4422], ["N", 0.6667, 0.1667, 0.4422], ["N", 0.8333, 0.5, 0.4422], ["N", 0.0, 0.8333, 0.4422], ["N", 1.0, 0.3333, 0.4422], ["Ga", 0.1667, 0.6667, 0.4032], ["Ga", 0.3333, 1.0, 0.4032], ["Ga", 0.1667, 0.1667, 0.4032], ["Ga", 0.3333, 0.5, 0.4032], ["Ga", 0.5, 0.8333, 0.4032], ["Ga", 0.5, 0.3333, 0.4032], ["Ga", 0.6667, 0.6667, 0.4032], ["Ga", 0.8333, 1.0, 0.4032], ["Ga", 0.6667, 0.1667, 0.4032], ["Ga", 0.8333, 0.5, 0.4032], ["Ga", 0.0, 0.8333, 0.4032], ["Ga", 1.0, 0.3333, 0.4032], ["N", 0.0, 0.5, 0.3905], ["N", 0.1667, 0.8333, 0.3905], ["N", 0.0, 0.0, 0.3905], ["N", 0.1667, 0.3333, 0.3905], ["N", 0.3333, 0.6667, 0.3905], ["N", 0.3333, 0.1667, 0.3905], ["N", 0.5, 0.5, 0.3905], ["N", 0.6667, 0.8333, 0.3905], ["N", 0.5, 0.0, 0.3905], ["N", 0.6667, 0.3333, 0.3905], ["N", 0.8333, 0.6667, 0.3905], ["N", 0.8333, 0.1667, 0.3905], ["Ga", 0.0, 0.5, 0.3516], ["Ga", 0.1667, 0.8333, 0.3516], ["Ga", 0.0, 0.0, 0.3516], ["Ga", 0.1667, 0.3333, 0.3516], ["Ga", 0.3333, 0.6667, 0.3516], ["Ga", 0.3333, 0.1667, 0.3516], ["Ga", 0.5, 0.5, 0.3516], ["Ga", 0.6667, 0.8333, 0.3516], ["Ga", 0.5, 0.0, 0.3516], ["Ga", 0.6667, 0.3333, 0.3516], ["Ga", 0.8333, 0.6667, 0.3516], ["Ga", 0.8333, 0.1667, 0.3516], ["N", 0.1667, 0.6667, 0.3388], ["N", 0.3333, 1.0, 0.3388], ["N", 0.1667, 0.1667, 0.3388], ["N", 0.3333, 0.5, 0.3388], ["N", 0.5, 0.8333, 0.3388], ["N", 0.5, 0.3333, 0.3388], ["N", 0.6667, 0.6667, 0.3388], ["N", 0.8333, 1.0, 0.3388], ["N", 0.6667, 0.1667, 0.3388], ["N", 0.8333, 0.5, 0.3388], ["N", 0.0, 0.8333, 0.3388], ["N", 1.0, 0.3333, 0.3388], ["H", 0.3333, 1.0, 0.3185], ["H", 0.1667, 0.1667, 0.3185], ["H", 0.3333, 0.5, 0.3185], ["H", 0.5, 0.8333, 0.3185], ["H", 0.6667, 0.6667, 0.3185], ["H", 0.6667, 0.1667, 0.3185], ["H", 0.8333, 0.5, 0.3185], ["H", 0.0, 0.8333, 0.3185], ["H", 1.0, 0.3333, 0.3185], ["Ga", 0.0044, 0.4997, 0.9993], ["Ga", 0.1698, 0.8343, 0.9979], ["Ga", 0.0032, 0.9977, 0.0009], ["Ga", 0.1637, 0.3306, 0.0001], ["Ga", 0.3417, 0.6682, 0.997], ["Ga", 0.3328, 0.1708, 0.0008], ["Ga", 0.5043, 0.504, 0.0032], ["Ga", 0.671, 0.8338, 0.0014], ["Ga", 0.4982, 0.9984, 0.9994], ["Ga", 0.6673, 0.336, 0.0006], ["Ga", 0.8352, 0.6678, 0.0001], ["Ga", 0.8328, 0.1686, 0.0005], ["N", 0.1737, 0.6691, 0.0106], ["N", 0.3317, 0.002, 0.0119], ["N", 0.166, 0.1667, 0.0134], ["N", 0.3314, 0.4993, 0.0121], ["N", 0.5032, 0.8338, 0.0126], ["N", 0.5, 0.3339, 0.014], ["N", 0.673, 0.6695, 0.0144], ["N", 0.8375, 0.0027, 0.0122], ["N", 0.664, 0.1664, 0.0123], ["N", 0.8379, 0.5016, 0.0121], ["N", 0.0042, 0.832, 0.0129], ["N", 0.0004, 0.3337, 0.0134], ["Ga", 0.1682, 0.6674, 0.0505], ["Ga", 0.3326, 0.9999, 0.0511], ["Ga", 0.1667, 0.167, 0.0519], ["Ga", 0.3321, 0.5002, 0.0513], ["Ga", 0.4998, 0.8329, 0.0513], ["Ga", 0.4998, 0.3329, 0.0523], ["Ga", 0.6683, 0.6674, 0.0525], ["Ga", 0.8342, 0.0007, 0.0516], ["Ga", 0.6658, 0.1663, 0.0514], ["Ga", 0.8343, 0.5005, 0.0513], ["Ga", 0.001, 0.8329, 0.0515], ["Ga", 0.0002, 0.3336, 0.0518], ["N", 0.0, 0.5, 0.0644], ["N", 0.1667, 0.8333, 0.0644], ["N", 0.0, 0.0, 0.0644], ["N", 0.1667, 0.3333, 0.0644], ["N", 0.3333, 0.6667, 0.0644], ["N", 0.3333, 0.1667, 0.0644], ["N", 0.5, 0.5, 0.0644], ["N", 0.6667, 0.8333, 0.0644], ["N", 0.5, 0.0, 0.0644], ["N", 0.6667, 0.3333, 0.0644], ["N", 0.8333, 0.6667, 0.0644], ["N", 0.8333, 0.1667, 0.0644], ["Ga", 0.0, 0.5, 0.1034], ["Ga", 0.1667, 0.8333, 0.1034], ["Ga", 0.0, 0.0, 0.1034], ["Ga", 0.1667, 0.3333, 0.1034], ["Ga", 0.3333, 0.6667, 0.1034], ["Ga", 0.3333, 0.1667, 0.1034], ["Ga", 0.5, 0.5, 0.1034], ["Ga", 0.6667, 0.8333, 0.1034], ["Ga", 0.5, 0.0, 0.1034], ["Ga", 0.6667, 0.3333, 0.1034], ["Ga", 0.8333, 0.6667, 0.1034], ["Ga", 0.8333, 0.1667, 0.1034], ["N", 0.1667, 0.6667, 0.1161], ["N", 0.3333, 1.0, 0.1161], ["N", 0.1667, 0.1667, 0.1161], ["N", 0.3333, 0.5, 0.1161], ["N", 0.5, 0.8333, 0.1161], ["N", 0.5, 0.3333, 0.1161], ["N", 0.6667, 0.6667, 0.1161], ["N", 0.8333, 1.0, 0.1161], ["N", 0.6667, 0.1667, 0.1161], ["N", 0.8333, 0.5, 0.1161], ["N", 0.0, 0.8333, 0.1161], ["N", 1.0, 0.3333, 0.1161], ["Ga", 0.1667, 0.6667, 0.155], ["Ga", 0.3333, 1.0, 0.155], ["Ga", 0.1667, 0.1667, 0.155], ["Ga", 0.3333, 0.5, 0.155], ["Ga", 0.5, 0.8333, 0.155], ["Ga", 0.5, 0.3333, 0.155], ["Ga", 0.6667, 0.6667, 0.155], ["Ga", 0.8333, 1.0, 0.155], ["Ga", 0.6667, 0.1667, 0.155], ["Ga", 0.8333, 0.5, 0.155], ["Ga", 0.0, 0.8333, 0.155], ["Ga", 1.0, 0.3333, 0.155], ["N", 0.0, 0.5, 0.1678], ["N", 0.1667, 0.8333, 0.1678], ["N", 0.0, 0.0, 0.1678], ["N", 0.1667, 0.3333, 0.1678], ["N", 0.3333, 0.6667, 0.1678], ["N", 0.3333, 0.1667, 0.1678], ["N", 0.5, 0.5, 0.1678], ["N", 0.6667, 0.8333, 0.1678], ["N", 0.5, 0.0, 0.1678], ["N", 0.6667, 0.3333, 0.1678], ["N", 0.8333, 0.6667, 0.1678], ["N", 0.8333, 0.1667, 0.1678], ["Ga", 0.0, 0.5, 0.2067], ["Ga", 0.1667, 0.8333, 0.2067], ["Ga", 0.0, 0.0, 0.2067], ["Ga", 0.1667, 0.3333, 0.2067], ["Ga", 0.3333, 0.6667, 0.2067], ["Ga", 0.3333, 0.1667, 0.2067], ["Ga", 0.5, 0.5, 0.2067], ["Ga", 0.6667, 0.8333, 0.2067], ["Ga", 0.5, 0.0, 0.2067], ["Ga", 0.6667, 0.3333, 0.2067], ["Ga", 0.8333, 0.6667, 0.2067], ["Ga", 0.8333, 0.1667, 0.2067], ["N", 0.1667, 0.6667, 0.2194], ["N", 0.3333, 1.0, 0.2194], ["N", 0.1667, 0.1667, 0.2194], ["N", 0.3333, 0.5, 0.2194], ["N", 0.5, 0.8333, 0.2194], ["N", 0.5, 0.3333, 0.2194], ["N", 0.6667, 0.6667, 0.2194], ["N", 0.8333, 1.0, 0.2194], ["N", 0.6667, 0.1667, 0.2194], ["N", 0.8333, 0.5, 0.2194], ["N", 0.0, 0.8333, 0.2194], ["N", 1.0, 0.3333, 0.2194], ["H", 0.3333, 1.0, 0.2397], ["H", 0.1667, 0.1667, 0.2397], ["H", 0.3333, 0.5, 0.2397], ["H", 0.5, 0.8333, 0.2397], ["H", 0.6667, 0.6667, 0.2397], ["H", 0.6667, 0.1667, 0.2397], ["H", 0.8333, 0.5, 0.2397], ["H", 0.0, 0.8333, 0.2397], ["H", 1.0, 0.3333, 0.2397], ["O", 0.9698, 0.6648, 0.9145], ["O", 0.5555, 0.1855, 0.861], ["Nb", 0.1979, 0.0437, 0.6633], ["Nb", 0.3393, 0.344, 0.6188], ["O", 0.2675, 0.1292, 0.7334], ["Nb", 0.003, 0.796, 0.9403], ["O", 0.0667, 0.1172, 0.8607], ["O", 0.2802, 0.376, 0.7694], ["O", 0.8027, 0.4385, 0.8553], ["O", 0.7059, 0.4962, 0.8976], ["O", 0.1999, 0.3463, 0.5942], ["Nb", 0.4574, 0.261, 0.7172], ["O", 0.6437, 0.3599, 0.9652], ["O", 0.7953, 0.3266, 0.6674], ["O", 0.6729, 0.3425, 0.596], ["O", 0.4588, 0.4667, 0.9223], ["O", 0.9899, 0.4731, 0.5955], ["O", 0.2846, 0.6289, 0.5936], ["O", 0.8312, 0.1907, 0.9644], ["Nb", 0.0198, 0.7666, 0.7139], ["O", 0.6748, 0.8571, 0.5948], ["O", 0.5703, 0.3486, 0.8127], ["O", 0.859, 0.6942, 0.9635], ["O", 0.0359, 0.8411, 0.6423], ["O", 0.1322, 0.4119, 0.9158], ["Nb", 0.8273, 0.3322, 0.6263], ["O", 0.5125, 0.2454, 0.9191], ["Nb", 0.4509, 0.3881, 0.7864], ["Nb", 0.5524, 0.6841, 0.9426], ["Nb", 0.5475, 0.5519, 0.8868], ["O", 0.0566, 0.5584, 0.8766], ["O", 0.0497, 0.4178, 0.7606], ["O", 0.629, 0.5642, 0.8528], ["Nb", 0.7988, 0.2656, 0.7006], ["O", 0.8081, 0.9715, 0.6481], ["O", 0.303, 0.4748, 0.6375], ["O", 0.1521, 0.8914, 0.6914], ["Nb", 0.113, 0.1447, 0.9401], ["Nb", 0.2059, 0.5424, 0.8898], ["O", 0.968, 0.1498, 0.9249], ["O", 0.6819, 0.8109, 0.9652], ["O", 0.8521, 0.3503, 0.9144], ["Nb", 0.1494, 0.2697, 0.8371], ["O", 0.1254, 0.6339, 0.6367], ["Nb", 0.1669, 0.5082, 0.6194], ["Nb", 0.8233, 0.002, 0.6116], ["O", 0.457, 0.339, 0.8743], ["O", 0.258, 0.697, 0.9132], ["Nb", 0.9603, 0.3208, 0.9411], ["O", 0.8499, 0.645, 0.6932], ["Nb", 0.85, 0.966, 0.6873], ["O", 0.1802, 0.4177, 0.8578], ["O", 0.9721, 0.0023, 0.5951], ["O", 0.8336, 0.5051, 0.6325], ["Nb", 0.0901, 0.2821, 0.7714], ["Nb", 0.0046, 0.6997, 0.6204], ["Nb", 0.6748, 0.6026, 0.6807], ["O", 0.3372, 0.0262, 0.6411], ["Nb", 0.4216, 0.1429, 0.8865], ["O", 0.3545, 0.19, 0.5939], ["Nb", 0.615, 0.3821, 0.8477], ["O", 0.1256, 0.2929, 0.9637], ["O", 0.2486, 0.0279, 0.8716], ["O", 0.4597, 0.9671, 0.9642], ["O", 0.4994, 0.333, 0.7533], ["O", 0.6883, 0.7738, 0.688], ["O", 0.6673, 0.5942, 0.645], ["O", 0.4764, 0.0232, 0.5924], ["O", 0.5415, 0.8384, 0.9229], ["O", 0.5383, 0.4425, 0.6994], ["O", 0.3134, 0.3123, 0.8203], ["Al", 0.1197, 0.0513, 0.8866], ["O", 0.0169, 0.1647, 0.7411], ["O", 0.161, 0.8227, 0.9596], ["O", 0.3284, 0.212, 0.9641], ["O", 0.5485, 0.5643, 0.7875], ["O", 0.6494, 0.1677, 0.6325], ["O", 0.7827, 0.0759, 0.7005], ["O", 0.57, 0.1933, 0.7105], ["O", 0.03, 0.9415, 0.9146], ["O", 0.6615, 0.7016, 0.911], ["O", 0.9935, 0.3371, 0.6349], ["O", 0.8256, 0.1634, 0.5961], ["O", 0.0706, 0.6363, 0.722], ["O", 0.1037, 0.0907, 0.7805], ["Nb", 0.4944, 0.3455, 0.9459], ["Nb", 0.3951, 0.8575, 0.933], ["O", 0.0342, 0.9873, 0.9644], ["O", 0.8237, 0.648, 0.5968], ["O", 0.8119, 0.384, 0.7289], ["O", 0.4077, 0.5976, 0.8823], ["O", 0.234, 0.1822, 0.9108], ["Nb", 0.0885, 0.0334, 0.7464], ["Al", 0.6668, 0.4942, 0.6147], ["Al", 0.9956, 0.4619, 0.7315], ["O", 0.0368, 0.0565, 0.6756], ["O", 0.013, 0.475, 0.963], ["O", 0.215, 0.184, 0.6375], ["O", 0.0578, 0.845, 0.7487], ["O", 0.3844, 0.6796, 0.9605], ["Nb", 0.4782, 0.1444, 0.6179], ["O", 0.9274, 0.9074, 0.7166], ["O", 0.5045, 0.3333, 0.6327], ["O", 0.3318, 0.1734, 0.6851], ["Nb", 0.8692, 0.495, 0.8921], ["O", 0.0328, 0.2589, 0.8088], ["O", 0.9907, 0.3543, 0.7047], ["O", 0.5156, 0.4892, 0.5957], ["O", 0.5261, 0.526, 0.9672], ["O", 0.1204, 0.7951, 0.5927], ["O", 0.4048, 0.9881, 0.9083]]}, "definitions": "The barrier for holes is the channel's valence edge less the insulator's, and that for electrons is the insulator's conduction edge less the channel's. By our own rule, the glass's valence edge passes over one filled level for every 20 anions, which in oxides usually puts it 0.2 to 0.7 eV under the highest, and with nitrogen can put it further. Its conduction edge passes over up to as many empty levels that are spread over fewer than ten atoms.", "run_times": ["r²SCAN and HSE06 on the channel's crystal (4 atoms): 11 s on 16 vCPUs (Intel Xeon).", "melt, quench and vibrations of the glass with PET-MAD, 6 runs (102 atoms): 1,402 to 2,180 s each on 4 vCPUs (AMD EPYC).", "r²SCAN relaxation of the glass in the DFT code, 6 runs (102 atoms): 174 to 1,583 s each on 16 vCPUs (AMD EPYC, Intel Xeon).", "levels of the glass in the DFT code, once with HSE06 and twice with dielectric-dependent PBE0, 6 runs (102 atoms): 289 to 652 s each on 16 vCPUs (AMD EPYC, Intel Xeon).", "melt and quench of the insulator on the channel with PET-MAD, 10 runs (279 atoms): 1,308 to 8,307 s each on 16 vCPUs (AMD EPYC).", "r²SCAN relaxation of the stack in the DFT code, 10 runs (369 atoms): 418 to 796 s each on 16 vCPUs (AMD EPYC, Intel Xeon)."]}